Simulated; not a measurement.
{"formula": "Ba2AlGeP", "space_group": "P2_1/m", "property": "effective masses", "method": {"name": "r²SCAN+rVV10 without spin–orbit coupling or phonons, as the bare bands' conductivity masses, averaged over each edge's carriers at 300 K", "program": "The DFT code and BoltzTraP2 26.3.1"}, "notes": ["A carrier's mass is the harmonic mean over directions.", "The distance to the next band is the least at one k-point, among the states within 0.1 eV of the edge.", "Coordinates of k are in the reciprocal axes of the conventional cell."], "caution": "Some of these results are doubtful; see the notes after them.", "structure": {"cell": {"a": 7.861, "b": 4.367, "c": 9.883, "beta": 107.35}, "sites": [["Ba", "2e", 0.1892, 0.25, 0.4061], ["Ba", "2e", 0.2298, 0.25, 0.9568], ["Al", "2e", 0.5168, 0.25, 0.7373], ["Ge", "2e", 0.6591, 0.25, 0.2999], ["P", "2e", 0.8207, 0.25, 0.8242]], "relaxed_in": "r²SCAN+rVV10", "starting_structure": "a calculated one from the Alexandria database"}, "values": {"electron_mass_mₑ": 0.5, "electron_masses_by_direction_mₑ": {"along b": 0.34, "at 13° from [101]": 0.38, "along [10−1]": 1.9}, "electron_density_of_states_mass_mₑ": 1.6, "effective_density_of_conduction_states_at_300_K_per_cm3": 5.2e+19, "conduction_bottom_at": "near k = (0.46, 0.45, −0.41)", "distance_to_the_next_conduction_band_eV": 0.0, "hole_mass_mₑ": 0.29, "hole_masses_by_direction_mₑ": {"along b": 0.11, "at 5° from c": 0.73, "at 5° from the normal to the bc plane": 7.5}, "hole_density_of_states_mass_mₑ": 0.73, "effective_density_of_valence_states_at_300_K_per_cm3": 1.6e+19, "valence_top_at": "Γ", "distance_to_the_next_valence_band_eV": 0.37}, "ground_state": {"method": "r²SCAN+rVV10", "program": "dft", "energy_above_hull_meV_per_atom": 50, "magnetic_order": "none"}, "notes_on_the_results": {"notes": ["The gap of these bands, 0.34 eV, is well under HSE06's with spin–orbit coupling, 0.59, so a light band's mass is probably too light.", "The remaining notes are on the crystal's structure and ground state.", "In r²SCAN+rVV10, a gap as narrow as this crystal's is often half the real one, or less."], "on_the_method": {"known_error": "These bands' gap is far from HSE06's, which our tests don't cover, and a light band's mass can then be off by a factor of two or more."}}, "run_times": {"this_property": ["r²SCAN+rVV10 single point with band energies, 6 runs (10 atoms, 72 k-points): from 6 s (bands at 52 k-points) to 19 s (bands at 320 k-points) on 16 vCPUs (AMD EPYC), summing to 77 s.", "r²SCAN+rVV10 single point with band energies (10 atoms, 72 k-points, bands at 1 k-point): 11 s on 4 vCPUs (AMD EPYC).", "BoltzTraP2, band interpolation and Boltzmann transport (10 atoms, 4 bands, 812 irreducible k-points): 26 s on 4 vCPUs (AMD EPYC).", "Together these used 23 vCPU-minutes."]}}